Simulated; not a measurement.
{"formula": "HgOsCl6", "space_group": "C2/c", "property": "Bader charges", "method": {"name": "r²SCAN+rVV10, with Bader's analysis of the density", "program": "our DFT code", "known_error": "In our tests on over 100 crystals, our DFT code's and VASP's mean charges of an element differed by 0.01 e in the median, and by about 0.3 e at most, in perchlorates, where our DFT code's match a calculation with all the electrons."}, "notes": ["Sites are numbered by element in the order of the structure's list, and are given only where an element's atoms differ by 0.05 e or more.", "A Bader charge is not an oxidation state: in a salt it's usually smaller, and in an alloy it also counts how the atoms share the space.", "Our own script averages the atoms' charges, and gives any maximum of the density on a bond between two like atoms of a non-metal or metalloid to those atoms.", "The values leave out spin–orbit coupling.", "The remaining notes are on the crystal's structure and ground state.", "Without a U, the gap in r²SCAN+rVV10 of a compound with moments on an open d shell can be several times too narrow.", "With spin–orbit coupling a gap in r²SCAN+rVV10 is usually too narrow, so it needn't be nearer the real one than the gap without.", "The magnetic orders were compared without spin–orbit coupling, which is strong on Os, and can change which is lowest.", "r²SCAN+rVV10 can choose the wrong magnetic order, or give one to a crystal that really has none."], "caution": "The crystal's structure or ground state is in some doubt; see the notes after the results.", "structure": {"cell": {"a": 10.838, "b": 6.03, "c": 13.5, "beta": 109.2}, "sites": [["Hg", "4e", 0, 0.5903, 0.25], ["Os", "4c", 0.25, 0.25, 0], ["Cl", "8f", 0.1485, 0.4097, 0.1058], ["Cl", "8f", 0.0514, 0.0952, 0.8961], ["Cl", "8f", 0.2015, 0.56, 0.8892]], "relaxed_in": "r²SCAN+rVV10", "starting_structure": "a calculated one from the Alexandria database"}, "values": {"mean_charges_e": {"Hg": 0.87, "Os": 1.55, "Cl": -0.4}, "charges_of_unlike_sites_e": {"Cl1": -0.43, "Cl2": -0.41, "Cl3": -0.37}, "mean_basin_volumes_Å3": {"Hg": 23.4, "Os": 13.5, "Cl": 28.0}}, "ground_state": {"method": "r²SCAN+rVV10", "program": "our DFT code", "energy_above_hull_meV_per_atom": 21, "magnetic_order": "antiferromagnetic"}, "notes_on_the_results": {"notes": ["The remaining notes are on the crystal's structure and ground state.", "The crystal's relaxation moved far from the starting structure.", "The ground state's band edges weren't searched for again with spin–orbit coupling, so its gap with that may be too wide.", "By the formula's charges, its Os has four 5d electrons, and in an octahedron spin–orbit coupling usually leaves such an ion with no moment (J = 0). So the real crystal may well have no moments on Os, and no order of them. In our tests K₂OsBr₆ and Ba₂YIrO₆ kept their moments even with the coupling, though both are really non-magnetic (Warzanowski et al., doi:10.1103/PhysRevB.108.125120, 2023; and Hammerath et al., arXiv:1707.06027, 2017)."]}, "run_times": {"this_property": ["Our DFT code, r²SCAN+rVV10 single point with Bader charges (32 atoms, 50 k-points, spin-polarised): 87 s on 16 vCPUs (Intel Xeon)."]}}